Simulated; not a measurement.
{"formula": "Li6Be3(BO3)4", "space_group": "P-1", "property": "spin–orbit splittings at the band edges", "method": {"name": "r²SCAN with spin–orbit coupling", "program": "dft", "known_error": "In our tests on 11 semiconductors with no atom heavier than tellurium, r²SCAN's split-off energies were typically 5% under the measured ones (in Carrier and Wei, arXiv:cond-mat/0403409), while its gaps are usually too narrow, and its spin splittings have had only one test against measurement (Sakano et al., arXiv:1205.3005)."}, "notes": ["The bands, and so the gap, were made self-consistent with spin–orbit coupling, with no atom moved.", "The crystal has an inversion, which with time reversal keeps every level twofold, so no band's spins are split.", "Coordinates of k are in the reciprocal axes of the conventional cell.", "The remaining notes are on the crystal's structure and ground state.", "The gap in r²SCAN is typically 20 to 30% too narrow, by our tests."], "structure": {"cell": {"a": 4.647, "b": 8.99, "c": 11.304, "alpha": 105.11, "beta": 101.41, "gamma": 103.43}, "sites": [["Li", "2i", 0.1098, 0.122, 0.4206], ["Li", "2i", 0.2073, 0.6187, 0.1651], ["Li", "2i", 0.2293, 0.9171, 0.2175], ["Li", "2i", 0.2618, 0.1012, 0.0655], ["Li", "2i", 0.2917, 0.3803, 0.5426], ["Li", "2i", 0.3669, 0.5457, 0.811], ["Be", "2i", 0.1565, 0.7344, 0.9394], ["Be", "2i", 0.2699, 0.1881, 0.7044], ["Be", "2i", 0.3542, 0.7267, 0.6462], ["B", "2i", 0.1781, 0.3872, 0.2996], ["B", "2i", 0.2462, 0.9404, 0.8097], ["B", "2i", 0.2753, 0.7937, 0.4224], ["B", "2i", 0.2859, 0.3016, 0.9369], ["O", "2i", 0.0146, 0.7229, 0.0571], ["O", "2i", 0.0186, 0.3297, 0.3765], ["O", "2i", 0.0218, 0.1978, 0.584], ["O", "2i", 0.034, 0.4185, 0.1939], ["O", "2i", 0.1179, 0.0299, 0.7441], ["O", "2i", 0.1428, 0.9042, 0.9083], ["O", "2i", 0.3627, 0.3448, 0.836], ["O", "2i", 0.4001, 0.8096, 0.3244], ["O", "2i", 0.4462, 0.7668, 0.5241], ["O", "2i", 0.4864, 0.8899, 0.7768], ["O", "2i", 0.4944, 0.4156, 0.3299], ["O", "2i", 0.495, 0.279, 0.0288]], "relaxed_in": "r²SCAN", "starting_structure": "a measured one from the Crystallography Open Database"}, "values": {"r²SCAN_gap_without_the_coupling_eV": 6.26, "r²SCAN_gap_with_the_coupling_eV": 6.25, "valence_top_at": "near k = (0.46, −0.62, 0.13)", "conduction_bottom_at": "Γ", "valence_spin_splitting_meV": 0, "valence_spin_splitting_coefficient_α_eV_Å": 0, "conduction_spin_splitting_meV": 0, "conduction_spin_splitting_coefficient_α_eV_Å": 0}, "ground_state": {"method": "r²SCAN", "program": "dft", "energy_above_hull_meV_per_atom": 0, "magnetic_order": "none"}, "notes_on_the_results": {"notes": ["Without the coupling, neither edge is a threefold level that lies clear of the other bands, so no split-off energy is given."]}, "run_times": {"this_property": ["r²SCAN+SOC single point with band energies (50 atoms, 30 k-points, with a search for the band edges over many further k-points): 33 s on 16 vCPUs (AMD EPYC)."]}}